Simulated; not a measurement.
{"title": "The resistivity that dilute Ni adds to CoSi2", "method": "Plane-wave PAW DFT in our DFT code, at 570 eV with a Fermi–Dirac smearing of 0.1 eV. In a small cell of 81 sites, r²SCAN relaxed each defect from one or more shaken starts with no symmetry, and the lowest end was searched for lower electronic and magnetic states in each functional but LAK, which is run without spin, and only where r²SCAN finds no moment. A moment that gains under 0.01 eV is dropped. That form, and up to two within 0.2 eV of it, were then relaxed with their symmetry held in a large cell of 192 sites at the crystal's own lattice, which chose between them. The resistivity is that of a lone defect in the infinite metal, to all orders in the large cell's self-consistent potential (on 4×4×4 k-points), and is averaged over its equivalent sites and orientations. One at.% is one defect for each 100 of the crystal's atoms. Between the sites, a separate search in that small cell began from the host's own relaxed interstitials, with the guest in the place of a neighbouring host atom. Up to five of its lowest new ends were further starts, and were ranked in the large cell too. One is taken if it's lower by about 0.02 eV or more. At the Si site, a separate search in that small cell began with the guest in holes beside the empty site, or in the place of an unlike neighbour that had moved onto it. A few of its lowest new ends were further starts, and were ranked in the large cell too. One is taken if it's lower by about 0.02 eV or more. At the Si site, a lower form of another sort, with the guest well off that site or a host atom off its own, is given separately, as a pair. Its gain is from the final runs, while the energies of the next lowest ends are the relaxations', so the two can differ. PBEsol, RPBE and LAK take the same structure, scaled to their own volume of the crystal. It's the cold, dilute limit, with no phonons, clusters or Kondo effect, and with no spin–orbit coupling unless that is named.", "our tests": "In our r²SCAN tests on about ten symmetric defects in six good metals, a denser mesh or a smearing of 0.04 eV changed the resistivity by at most 2%, and a cell of half the size by at most 4% (or 5% for one very weak scatterer). On 28 impurities' places, about twice as many fresh starts of the same kinds found nothing lower by more than about 0.01 eV, but other kinds of start often did. The functionals' spread is no bound on the error. For about 270 defects that have a moment in a nonmagnetic host, a smearing of 0.03 eV in the final runs changed the values by a median 1.5%, but about one value in eight by over 10%. Every guest between the sites also had a separate search, which began with it in a host atom's place. That found a lower form for about one in twelve, all in compounds, and their records give that form or tell of it. About half of all the guests between the sites also had a wider search in VASP, which led to a form lower than ours for about 4% of them, so some of the rest probably have one too. Where H, B, C, N, O, F, P, S, Cl or Ar stands for a host atom, it was also searched from farther off that site. That found a lower form or pair at about one site in five, as their records say. Other guests had that search only in a few roomy hosts. About 600 of the searched sites also had a wider search in VASP, which led to a still lower form or pair at about 4% of them, so some of the rest probably have one too.", "lab check": "This method passed its lab check on elemental metals. The main method differed from the measured residual resistivities of 67 solutes and vacancies, in 12 elemental metals, by 30% on average, where our limit for passing is 35%. The 6 vacancies were off by a factor of 1.6 on average (5 too high), and the 12 solutes in cobalt by a factor of 1.6 on average (11 too low). The worst was a magnetic solute, too low by a factor of 4.9 in r²SCAN, but within a quarter in three other functionals. The main method differed from 6 less certain values, among them Ru's only two, by a factor of 2.3 on average. We found no measurement for Rh, Ir or a compound.", "host": {"formula": "CoSi2", "structure": "fluorite", "space group": "Fm-3m (225)", "a, b and c in r²SCAN, Å": [5.316, 5.316, 5.316]}, "defects": [{"defect": "Ni as an extra atom that has pushed Co off its site", "the added resistivity in the dilute limit, in µΩ·cm per at.%, as a mean over directions": {"r²SCAN": 6.99, "PBEsol": 7.17, "RPBE": 7.36, "LAK": 7.02}, "the methods' range, as % of their mean": 5, "that resistivity from the small cell, in r²SCAN": {"relaxed": 7.3}, "the relaxed defect, in r²SCAN": {"nearest atoms' distances from it, Å (and those of their sites in the perfect crystal)": ["4 Si at 2.34 (2.27)", "4 Si at 2.36 (2.34)", "1 Co at 2.57 (0.06)"], "largest move of a host atom, Å": 2.63, "its distance from the nearest site, which is Co's, Å": 0.06, "host atoms that moved over 1 Å": ["Co by 2.63 Å, to 2.28 Å from the nearest site, which is Si's"], "swelling of the crystal at a fixed number of sites, Å³, from the stress": 3.7, "Bader charge, e": -1.04, "host atoms' median Bader charges, e": {"Co": -1.16, "Si": 0.58}}, "search": {"starts": 2, "of which ended in this form": 1, "next lowest ends, in r²SCAN": [{"eV higher, in the large cell": 0.29, "nearest atoms": {"Si": 8, "Co": 6}, "shortest distance, Å": 2.44}]}, "doubts": ["Some of these results are doubtful; see the notes after them."], "notes_on_the_results": {"doubts": ["A host atom has moved 2.63 Å from its site, so the method is less reliable for it.", "In r²SCAN the pair of the guest and the pushed atom is hardly bound, if at all, as its energy is +0.11 eV against two separate defects, Ni on the Co site and an extra Co atom."]}}, {"defect": "Ni on the Co site", "the added resistivity in the dilute limit, in µΩ·cm per at.%, as a mean over directions": {"r²SCAN": 0.581, "PBEsol": 0.556, "RPBE": 0.605, "LAK": 0.649}, "the methods' range, as % of their mean": 16, "that resistivity from the small cell, in r²SCAN": {"relaxed": 0.583, "with the host's atoms left on their sites": 0.71}, "the relaxed defect, in r²SCAN": {"nearest atoms' distances from it, Å (and those of their sites in the perfect crystal)": ["8 Si at 2.33 (2.30)"], "largest move of a host atom, Å": 0.03, "swelling of the crystal at a fixed number of sites, Å³, from the stress": 0.7, "Bader charge, e": -1.13, "host atoms' median Bader charges, e": {"Co": -1.15, "Si": 0.58}}, "search": {"starts": 1}}, {"defect": "Ni on the Si site", "the added resistivity in the dilute limit, in µΩ·cm per at.%, as a mean over directions": {"r²SCAN": 25.0, "PBEsol": 24.6, "RPBE": 24.8, "LAK": 25.4}, "the methods' range, as % of their mean": 3, "that resistivity from the small cell, in r²SCAN": {"relaxed": 25.0, "with the host's atoms left on their sites": 24.9}, "the relaxed defect, in r²SCAN": {"nearest atoms' distances from it, Å (and those of their sites in the perfect crystal)": ["4 Co at 2.29 (2.30)", "6 Si at 2.66 (2.66)"], "largest move of a host atom, Å": 0.02, "swelling of the crystal at a fixed number of sites, Å³, from the stress": -0.3, "Bader charge, e": 0.02, "host atoms' median Bader charges, e": {"Co": -1.15, "Si": 0.58}}, "search": {"starts": 1}, "doubts": ["Some of these results are doubtful; see the notes after them."], "notes_on_the_results": {"doubts": ["In r²SCAN it's only metastable, since the same atoms are 0.29 eV lower as a pair: Ni on one of Co's sites, near Co on the Si site. But that pair is the higher in PBEsol and RPBE."]}}], "lower pairs": [{"defect": "Ni on one of Co's sites, near Co on the Si site", "the added resistivity in the dilute limit, in µΩ·cm per at.%, as a mean over directions": {"r²SCAN": 20.9, "PBEsol": 25.1, "RPBE": 23.2}, "its energy less that of Ni on the Si site, which has the same atoms, eV": {"r²SCAN": -0.29, "PBEsol": 0.09, "RPBE": 0.04}, "that resistivity from the small cell, in r²SCAN": {"relaxed": 20.8}, "the cell's moment, μB": {"r²SCAN": 2.2, "PBEsol": 1.11, "RPBE": 1.6}, "the relaxed defect, in r²SCAN": {"nearest atoms' distances from it, Å (and those of their sites in the perfect crystal)": ["1 Co at 2.32 (0.00)", "1 Si at 2.32 (2.30)", "3 Si at 2.33 (2.30)", "3 Si at 2.34 (2.30)"], "largest move of a host atom, Å": 2.32, "distance from the site's middle, Å": 2.3, "its distance from the nearest site, which is Co's, Å": 0.0, "host atoms that moved over 1 Å": ["Co by 2.32 Å, to 0.02 Å from the nearest site, which is Si's"], "swelling of the crystal at a fixed number of sites, Å³, from the stress": 1.1, "Bader charge, e": -1.01, "host atoms' median Bader charges, e": {"Co": -1.16, "Si": 0.58}}, "search": {"starts": 2, "of which ended in this form": 1, "next lowest ends, in r²SCAN": [{"eV higher, in the large cell": 0.27, "nearest atoms": {"Co": 4, "Si": 6}, "shortest distance, Å": 2.29}]}, "doubts": ["Some of these results are doubtful; see the notes after them."], "notes_on_the_results": {"doubts": ["In r²SCAN the pair is hardly bound, if at all, as its energy is +0.09 eV against two separate defects, Ni on the Co site and Co on the Si site."]}}], "where it sits": {"about": "Each place's energy over the lowest one's, in eV, with any host atom that it replaces returned to the crystal. Vibrations are left out, and this doesn't say how much dissolves. Those of the lower pairs that have a displaced host atom are left out of all this, and can be the lowest near a bound. The energies depend on the host's chemical potentials, and are given at the two outer bounds, where one of its own point defects costs nothing. A compound that forms a second phase first can stop an eV or more short of either. A functional is left out if those defects lack it, or if in it they would form by themselves. A place that is lowest at both bounds is lowest at any composition, and otherwise these don't settle it.", "at the bound that is rich in Co": {"as an extra atom that has pushed Co off its site": {"r²SCAN": 0.11, "PBEsol": 0.1, "RPBE": 0.09}, "on the Co site": {"r²SCAN": 0.0, "PBEsol": 0.0, "RPBE": 0.0}, "on the Si site": {"r²SCAN": 1.75, "PBEsol": 1.82, "RPBE": 1.36}}, "at the bound that is rich in Si": {"as an extra atom that has pushed Co off its site": {"r²SCAN": 1.05, "PBEsol": 0.96, "RPBE": 1.0}, "on the Co site": {"r²SCAN": 0.0, "PBEsol": 0.0, "RPBE": 0.0}, "on the Si site": {"r²SCAN": 3.15, "PBEsol": 3.1, "RPBE": 2.72}}, "halfway between those": {"as an extra atom that has pushed Co off its site": {"r²SCAN": 0.58, "PBEsol": 0.53, "RPBE": 0.55}, "on the Co site": {"r²SCAN": 0.0, "PBEsol": 0.0, "RPBE": 0.0}, "on the Si site": {"r²SCAN": 2.45, "PBEsol": 2.46, "RPBE": 2.04}}}, "series": ["The resistivity of Ni between the sites in conductors for wiring", "The resistivity of foreign atoms between the sites of CoSi2", "The resistivity of Ni in place of an atom in conductors for wiring", "The resistivity of foreign atoms on the Co site of CoSi2", "The resistivity of foreign atoms on the Si site of CoSi2", "The resistivity of Ni paired with a vacancy or a displaced atom in conductors for wiring"], "structures, in r²SCAN": {"crystal": {"primitive vectors, Å": [[0.0, 2.658, 2.658], [2.658, 0.0, 2.658], [2.658, 2.658, 0.0]], "atoms, Å": ["Co 0 0 0", "Si 1.329 1.329 1.329", "Si 3.987 3.987 3.987"], "supercell, in primitive vectors": [[4, 0, 0], [0, 4, 0], [0, 0, 4]]}, "Ni as an extra atom that has pushed Co off its site": {"place in the crystal, Å": [2.658, 2.658, 0.058], "nearest atoms, from there": ["Ni 0 0 0", "Si -1.41 -1.41 1.229", "Si 1.41 1.41 1.229", "Si -1.41 1.41 1.229", "Si 1.41 -1.41 1.229", "Si -1.343 1.343 -1.394", "Si 1.343 -1.343 -1.394", "Si -1.343 -1.343 -1.394", "Si 1.343 1.343 -1.394", "Co 0 0 2.569", "Co 0 -2.58 2.597", "Co 2.58 0 2.597", "Co -2.58 0 2.597", "Co 0 2.58 2.597", "Co -2.645 0 -2.706", "Co 0 2.645 -2.706", "Co 0 -2.645 -2.706", "Co 2.645 0 -2.706", "Co -2.678 -2.678 -0.079", "Co 2.678 2.678 -0.079", "Co -2.678 2.678 -0.079", "Co 2.678 -2.678 -0.079"]}, "Ni on the Co site": {"place in the crystal, Å": [0.0, 0.0, 0.0], "nearest atoms, from there": ["Ni 0 0 0", "Si 1.344 1.344 1.344", "Si -1.344 -1.344 1.344", "Si -1.344 1.344 -1.344", "Si -1.344 1.344 1.344", "Si 1.344 -1.344 -1.344", "Si 1.344 -1.344 1.344", "Si 1.344 1.344 -1.344", "Si -1.344 -1.344 -1.344", "Co 2.654 2.654 0", "Co -2.654 -2.654 0", "Co 2.654 0 2.654", "Co 0 -2.654 2.654", "Co -2.654 0 -2.654", "Co 0 2.654 -2.654", "Co 0 2.654 2.654", "Co -2.654 0 2.654", "Co -2.654 2.654 0", "Co 0 -2.654 -2.654", "Co 2.654 0 -2.654", "Co 2.654 -2.654 0"]}, "Ni on the Si site": {"place in the crystal, Å": [1.329, 1.329, 1.329], "nearest atoms, from there": ["Ni 0 0 0", "Co -1.321 -1.321 -1.321", "Co 1.321 1.321 -1.321", "Co 1.321 -1.321 1.321", "Co -1.321 1.321 1.321", "Si 0 0 2.665", "Si 0 2.665 0", "Si -2.665 0 0", "Si 2.665 0 0", "Si 0 -2.665 0", "Si 0 0 -2.665", "Si 2.665 2.665 -0.004", "Si -2.665 -2.665 -0.004", "Si 2.665 -0.004 2.665", "Si 0.004 -2.665 2.665", "Si -2.665 -0.004 -2.665", "Si 0.004 2.665 -2.665", "Si -0.004 2.665 2.665", "Si -2.665 0.004 2.665", "Si -2.665 2.665 0.004", "Si -0.004 -2.665 -2.665", "Si 2.665 0.004 -2.665", "Si 2.665 -2.665 0.004"]}, "Ni on one of Co's sites, near Co on the Si site": {"place of the site that lost its atom, Å": [1.329, 1.329, 1.329], "nearest atoms, from there": ["Co 0.01 0.01 0.01", "Co 1.312 1.312 -1.307", "Co 1.312 -1.307 1.312", "Co -1.307 1.312 1.312", "Ni -1.328 -1.328 -1.328", "Si -0.002 -0.002 2.682", "Si -0.002 2.682 -0.002", "Si -2.682 0.011 0.011", "Si 2.682 -0.002 -0.002", "Si 0.011 -2.682 0.011", "Si 0.011 0.011 -2.682", "Si 0.001 -2.661 2.667", "Si 0.001 2.667 -2.661", "Si -2.661 0.001 2.667", "Si -2.661 2.667 0.001", "Si 2.667 0.001 -2.661", "Si 2.667 -2.661 0.001", "Si 2.665 2.665 0", "Si 2.665 0 2.665", "Si 0 2.665 2.665", "Si -2.678 -2.678 0.016", "Si -2.678 0.016 -2.678", "Si 0.016 -2.678 -2.678", "Si -2.666 -2.666 -2.666"]}}, "run_times": ["r²SCAN relaxation of the perfect crystal in our DFT code (3 atoms): 4 s on 8 vCPUs (AMD EPYC).", "r²SCAN relaxations from several starts, without symmetry, in our DFT code, 5 runs (81 to 82 atoms): 307 to 919 s each on 16 vCPUs (AMD EPYC, Intel Xeon).", "r²SCAN relaxation in our DFT code, 6 runs (192 to 193 atoms): 37 to 810 s each on 16 vCPUs (AMD EPYC, Intel Xeon Platinum 8259CL).", "r²SCAN search for lower electronic states in our DFT code, 4 runs (81 to 82 atoms): 208 to 270 s each on 16 vCPUs (AMD EPYC).", "PBEsol stresses of the perfect crystal, for its volume, in our DFT code (3 atoms): 7 s on 8 vCPUs (AMD EPYC).", "PBEsol search for lower electronic states in our DFT code, 4 runs (81 to 82 atoms): 111 to 486 s each on 16 vCPUs (AMD EPYC).", "RPBE stresses of the perfect crystal, for its volume, in our DFT code (3 atoms): 8 s on 8 vCPUs (AMD EPYC).", "RPBE search for lower electronic states in our DFT code, 4 runs (81 to 82 atoms): 93 to 502 s each on 16 vCPUs (AMD EPYC, Intel Xeon Platinum 8259CL).", "r²SCAN residual resistivity in our DFT code, 9 runs (81 to 193 atoms): 34 to 323 s each on 16 vCPUs (AMD EPYC, Intel Xeon).", "PBEsol residual resistivity in our DFT code, 3 runs (192 to 193 atoms): 107 to 226 s each on 16 vCPUs (AMD EPYC).", "RPBE residual resistivity in our DFT code, 3 runs (192 to 193 atoms): 135 to 261 s each on 16 vCPUs (AMD EPYC).", "LAK stresses of the perfect crystal, for its volume, in our DFT code (3 atoms): 12 s on 8 vCPUs (AMD EPYC).", "LAK residual resistivity in our DFT code, 3 runs (192 to 193 atoms): 175 to 278 s each on 16 vCPUs (AMD EPYC).", "r²SCAN single point on the perfect supercell in our DFT code, 2 runs (81 to 192 atoms): 10 to 18 s each on 16 vCPUs (AMD EPYC).", "PBEsol single point on the perfect supercell in our DFT code (192 atoms): 19 s on 16 vCPUs (AMD EPYC).", "RPBE single point on the perfect supercell in our DFT code (192 atoms): 17 s on 16 vCPUs (AMD EPYC).", "r²SCAN stresses of the perfect crystal, for its volume, in our DFT code (3 atoms): 13 s on 8 vCPUs (AMD EPYC).", "r²SCAN residual resistivity in our DFT code, in which at least one calculation stopped for want of memory: 513 s on 16 vCPUs (AMD EPYC).", "r²SCAN residual resistivity in our DFT code (192 atoms): 39 s on one H100.", "PBEsol residual resistivity in our DFT code, in which at least one calculation stopped for want of memory: 434 s on 16 vCPUs (AMD EPYC).", "PBEsol residual resistivity in our DFT code (192 atoms): 30 s on one H100.", "RPBE residual resistivity in our DFT code, in which at least one calculation stopped for want of memory: 388 s on 16 vCPUs (AMD EPYC).", "RPBE residual resistivity in our DFT code (192 atoms): 31 s on one H100."]}